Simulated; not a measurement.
{"formula": "C4H6HgN8", "space_group": "I4_1/a", "property": "surface energy and band edges", "of": {"face": "(1 0 1)", "termination": "H, with NH at 0.21 Å beneath it as cut"}, "method": {"name": "r²SCAN+rVV10 on a slab", "program": "dft"}, "notes": ["The cut parts a slightly buckled plane of atoms, and a face that ends in the whole plane can have very different values.", "The cut breaks 2.1 Hg–N (2.24 Å) bonds per nm², for the two new faces together.", "The slab is bare and stoichiometric. A learned potential (PET-OMat) chose its cut and starting positions, from which r²SCAN+rVV10 relaxed it, with its middle held.", "The values leave out spin–orbit coupling.", "The remaining notes are on the crystal's structure and ground state.", "The gap in r²SCAN+rVV10 is typically 20 to 30% too narrow, by our tests."], "caution": "Some of these results are doubtful; see the notes after them.", "structure": {"origin_choice": 2, "cell": {"a": 11.576, "c": 12.127}, "sites": [["Hg", "4a", 0, 0.25, 0.125], ["Hg", "4b", 0, 0.25, 0.625], ["C", "16f", 0.015, 0.0126, 0.2748], ["C", "16f", 0.1019, 0.0557, 0.3536], ["N", "16f", 0.0291, 0.4282, 0.1907], ["N", "16f", 0.0318, 0.0927, 0.7268], ["N", "16f", 0.1028, -0.0016, 0.8633], ["N", "16f", 0.1046, 0.0971, 0.8139], ["H", "16f", 0.1095, 0.1491, 0.3457], ["H", "16f", 0.0772, 0.0343, 0.4379], ["H", "16f", 0.1865, 0.0177, 0.3372]], "relaxed_in": "r²SCAN+rVV10", "starting_structure": "a measured one from the Crystallography Open Database", "slab": {"atoms": 228, "thickness_A": 25.1, "surface_cell": {"a": 10.19, "b": 10.19, "gamma": 69.2}}}, "values": {"surface_energy_J_per_m2": null, "ionisation_energy_eV": null, "electron_affinity_eV": null}, "ground_state": {"method": "r²SCAN+rVV10", "program": "dft", "energy_above_hull_meV_per_atom": 317, "magnetic_order": "none"}, "notes_on_the_results": {"notes": ["More than 3.5 Å below the face, neighbouring atoms move 0.7 Å against each other as the slab relaxes, so it may no longer be a piece of this crystal. So its figures are unreliable, and none is given as a value.", "The remaining notes are on the crystal's structure and ground state.", "Its cell's c ends 8% shorter than in the measured structure from which it began, which is beyond the usual error."], "on_the_method": {"known_error": "None applies, since it gives no value."}}, "run_times": {"this_property": ["The learned potential PET-OMat, first guess at the structure, which DFT may not use (76 atoms): 24 s on 4 vCPUs (Intel Xeon).", "The learned potential PET-OMat, screening and relaxations of candidate slabs, 6 runs: from 12 s (at most 128 atoms) to 26 min (at most 200 atoms, 4 faces) on 16 vCPUs, summing to 59 min.", "r²SCAN+rVV10 relaxation in a fixed cell, 6 runs (4 k-points, cell with vacuum): from 95 s (152 atoms, 13 steps) to 11 min (228 atoms, 16 steps) on 16 vCPUs, summing to 29 min.", "r²SCAN+rVV10 single point, 14 runs: from 11 s (76 atoms, 16 k-points) to 5.1 min (228 atoms, 25 k-points, cell with vacuum) on 16 vCPUs, summing to 16 min.", "r²SCAN+rVV10 single point with band energies, 4 runs: from 7 s (76 atoms, 2×2×2 k-mesh, bands at 1 k-point) to 2.4 min (228 atoms, 4 k-points, bands at 14 k-points, cell with vacuum) on 16 vCPUs (AMD EPYC), summing to 6.8 min.", "HSE06 single point with band energies (76 atoms, 2×2×2 k-mesh, bands at 1 k-point): 24 s on 32 vCPUs (AMD EPYC).", "HSE06 single point, 2 runs (152 atoms, cell with vacuum): 2.1 min (2 k-points) and 4.7 min (4 k-points) on 16 vCPUs (AMD EPYC).", "Together these used 32 vCPU-hours.", "These runs were for 4 cuts of its faces together."]}}